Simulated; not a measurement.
{"formula": "Sc2NiPtSb2", "space_group": "Pm", "property": "refractive index and optical absorption", "method": {"name": "r²SCAN with spin–orbit coupling, by independent particles, with the shift that would give HSE06's gap without the coupling, and without excitons, local fields or phonons", "program": "dft", "known_error": "In our tests it missed 15 measured gaps of compounds of Tl, Pb or Bi by 0.4 eV on average, mostly too low, and eight refractive indices were 4% too high."}, "notes": ["Each transition is smeared by 0.1 eV, which limits how well an onset is placed.", "The onsets share the error of HSE06's gap. In our tests on eight compounds of Cr, Fe, Co or Ni without moments, HSE06's gap was always wider than the measured one, by 0.5 to 2.3 eV, about as much as it lay above plain r²SCAN's.", "The remaining notes are on the crystal's structure and ground state.", "The ground state's band edges weren't searched for again with spin–orbit coupling, so its gap with that may be too wide. The ground state's two gaps alone don't show whether spin–orbit coupling has inverted the bands.", "With spin–orbit coupling a gap in r²SCAN is usually too narrow, unless the bands are inverted, so it needn't be nearer the real one than the gap without."], "caution": "Some of these results are doubtful; see the notes after them.", "values": {"refractive_index_at_long_wavelengths": 4.01, "electronic_permittivity": 16.1, "refractive_index_at_589_nm": 4.71, "refractive_index_at_589_nm_by_polarisation": {"along b": 4.65, "along c": 4.73, "perpendicular to the bc plane": 4.76}, "birefringence_at_long_wavelengths": 0.032, "birefringence_at_589_nm": 0.105, "abbe_number": null, "onset_of_direct_absorption_at_1_per_μm_eV": 1.23, "onset_above_band_gap_eV": 1.01, "onset_of_direct_absorption_at_10_per_μm_eV": 1.54, "direct_absorption_at_589_nm_per_μm": 30, "efficiency_of_an_ideal_solar_cell_0.5_μm_thick_by_direct_absorption_percent": 0.9}, "structure": {"cell": {"a": 7.633, "b": 4.397, "c": 14.588, "beta": 99.86}, "sites": [["Sc", "1a", 0, 0, 0], ["Sc", "1a", 0.2443, 0, 0.7513], ["Sc", "1a", 0.4929, 0, 0.5023], ["Sc", "1a", 0.7465, 0, 0.2438], ["Sc", "1b", 0.0025, 0.5, 0.5029], ["Sc", "1b", 0.2449, 0.5, 0.2439], ["Sc", "1b", 0.4996, 0.5, 0.0026], ["Sc", "1b", 0.7553, 0.5, 0.7542], ["Ni", "1a", 0.1847, 0, 0.5648], ["Ni", "1a", 0.6867, 0, 0.0607], ["Ni", "1a", 0.9383, 0, 0.8153], ["Ni", "1b", 0.185, 0.5, 0.0603], ["Pt", "1a", 0.4335, 0, 0.3103], ["Pt", "1b", 0.4366, 0.5, 0.8144], ["Pt", "1b", 0.6861, 0.5, 0.565], ["Pt", "1b", 0.9352, 0.5, 0.3108], ["Sb", "1a", 0.1237, 0, 0.3805], ["Sb", "1a", 0.3706, 0, 0.1178], ["Sb", "1a", 0.6349, 0, 0.8791], ["Sb", "1a", 0.8836, 0, 0.6309], ["Sb", "1b", 0.1168, 0.5, 0.878], ["Sb", "1b", 0.3633, 0.5, 0.6241], ["Sb", "1b", 0.6228, 0.5, 0.375], ["Sb", "1b", 0.8721, 0.5, 0.1182]], "relaxed_in": "r²SCAN", "starting_structure": "a calculated one from the Open Quantum Materials Database"}, "ground_state": {"method": "r²SCAN", "program": "dft", "energy_above_hull_meV_per_atom": 14, "magnetic_order": "none"}, "notes_on_the_results": {"notes": ["Every transition is moved up by 0.12 eV, which without the coupling would make the least direct gap 0.54 eV, as in HSE06. The coupling narrows r²SCAN's least direct gap by 0.11 eV, to 0.31 eV, which the shift makes 0.43 eV. It narrows r²SCAN's band gap by 0.11 eV, and the same change turns the 0.33 eV in HSE06 into 0.22 eV.", "Direct absorption that is under 1 per μm, but can still matter in a thick piece, begins at the least direct gap of 0.43 eV.", "The polarisations' onsets lie close together: their spread, from where one reaches 1 per μm to where all do, is 0.03 eV.", "Up to 7 eV, the mean ε₂, smoothed by 0.1 eV, has peaks of 20 at 2.7 eV and 15 at 4.5 eV.", "Light of 589 nm lies above the direct gap, so the index there is the real part of a complex one, which we haven't tested and which can change fast with the wavelength. The mean index doesn't rise from 656 nm to 486, where it is 4.87 and 4.41, so it has no Abbe number.", "Sunlight (AM1.5G) offers 69.0 mA/cm² above the band gap of 0.22 eV, of which a film 500 nm thick on a mirror, with no reflection at its front, absorbs 43.0 by direct transitions. With only the radiative loss of a perfect absorber with that gap, a film's efficiency would be 0.9%.", "Without the coupling, by the same functional and shift, absorption would reach 1 per μm at 1.30 eV, which is 0.97 eV above its band gap of 0.33 eV; at 589 nm the absorption would be 31 per μm and the index 4.72; a film's efficiency would be 3.3%.", "The coupling could be strong enough here to have inverted the bands, which this crystal's symmetry wouldn't show. If it has, this isn't an ordinary insulator's spectrum.", "The remaining notes are on the crystal's structure and ground state.", "Without spin–orbit coupling, a narrow gap in r²SCAN of a compound of Sb, Te, Hg or Tl can be too wide as well as too narrow."]}, "run_times": {"this_property": ["r²SCAN single point (24 atoms, 24 k-points): 37 s on 4 vCPUs (AMD EPYC).", "HSE06 single point with band energies, 2 runs (24 atoms, 32 k-points): 55 s (bands at 3 k-points) and 73 s (bands at 5 k-points) on 32 vCPUs (AMD EPYC).", "r²SCAN+SOC single point with band energies (24 atoms, 36 k-points, with a search for the band edges over many further k-points): 64 s on 16 vCPUs (AMD EPYC).", "r²SCAN+SOC ground state and band symmetries (24 atoms, 48 k-points): 14 min on 16 vCPUs (AMD EPYC).", "r²SCAN+SOC single point with independent-particle optics (24 atoms, 40 k-points, 320-point k-mesh for the optics, 698 bands): 19 min on 16 vCPUs (AMD EPYC).", "r²SCAN single point with independent-particle optics, 2 runs (24 atoms, 349 bands): 2.3 min (64 k-points, k·p interpolation between the k-points) and 3.4 min (40 k-points, 320-point k-mesh for the optics) on 16 vCPUs (AMD EPYC).", "Together these used 12 vCPU-hours."]}}